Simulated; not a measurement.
{"formula": "Ba5V3O12F", "space_group": "P6_3/m", "property": "point defect", "of": {"defect": "Cl on O's site", "site": ["O", "12i", 0.0918, 0.3466, 0.5765]}, "method": {"name": "HSE06 supercell at one k-point, with the atoms held where r²SCAN left them after a search in PBEsol, and corrected for its size", "program": "VASP 6.6.1, with our DFT code for the band gap and the permittivities, and pydefect 0.10.1 for the correction"}, "notes": ["Each charge's spin was chosen at a k-point that splits degenerate levels, and in PBEsol unless another came close there, so a higher one may be the true one. Only the nearest neighbours are listed, so longer bonds may be left out.", "In such a compound of V, HSE06's gap may be too wide as well as too narrow, and the levels' depths err with it.", "The remaining notes are on the crystal's structure and ground state.", "In our tests on thirteen oxides of pentavalent V, the gap in r²SCAN was from 13% narrower than the measured one to 30% wider, and more often wider."], "caution": "Some of these results are doubtful; see the notes after them.", "structure": {"cell": {"a": 10.448, "c": 7.871}, "sites": [["Ba", "4f", "1/3", "2/3", 0.0006], ["Ba", "6h", 0.0151, 0.2552, 0.25], ["V", "6h", 0.4015, 0.3677, 0.25], ["O", "6h", 0.1549, 0.6739, 0.25], ["O", "6h", 0.5339, 0.1249, 0.25], ["O", "12i", 0.0918, 0.3466, 0.5765], ["F", "2a", 0, 0, 0.25]], "relaxed_in": "r²SCAN", "starting_structure": "a calculated one from the Materials Cloud three-dimensional crystals database, as copied in the data set Massive Atomic Diversity"}, "values": {"host_band_gap_eV": 5.68, "stable_charges": null, "transition_levels": [{"charges": "+1/0", "above_valence_band_eV": 3.35, "below_conduction_band_eV": 2.34}, {"charges": "0/-1", "above_valence_band_eV": null, "below_conduction_band_eV": null}]}, "ground_state": {"method": "r²SCAN", "program": "our DFT code", "energy_above_hull_meV_per_atom": 0, "magnetic_order": "none"}, "notes_on_the_results": {"notes": ["Charges from +1 to −1 were calculated, in a supercell of 84 atoms whose images lie 10.4 Å apart. There, at one mean-value k-point, away from Γ, VASP relaxed 13 defect structures with PBEsol, and then, with r²SCAN, the best at each charge that the defect held. A relaxation stops, often at its first step in the second functional, once it is predicted to gain under 4 meV more in the first or 8 meV in the second, and that gain is counted. One that runs out of steps may have up to 50 meV left. The size correction (after Kumagai and Oba) uses a static permittivity of 10.0 to 10.6 by axis. Of three sites it is on the one that is lowest at a charge of +1, by 0.29 and 0.40 eV in PBEsol. Its other charges were started only there, and on another site its levels may differ.", "VASP then ran HSE06 on three of the defect's structures and on the perfect cell, with the atoms held. Those are the states that were stable in r²SCAN or might become so, and the hybrid hasn't tested any other charge. The valence-band top is the perfect cell's highest level, moved by r²SCAN's step from its k-point to the true top, and the gap of 5.7 eV is HSE06's by our DFT code.", "The study in r²SCAN has these doubts. At a charge of −1, but for the move of the conduction-band bottom to HSE06's, electrons are bound hardly more deeply than in the perfect crystal, if at all, and may lie on the host. So that charge isn't counted. Whether a charge more negative than 0 is stable isn't known, since that turns on an energy that this method can't give. The hybrid ran only on its structures, so a level beside a charge of −1 isn't settled here either.", "As the Fermi level rises through the gap, the defect's charge seems to go from +1 to 0, then −1. (+1/0) lies 3.35 eV above the valence-band top and 2.34 eV below the conduction-band bottom. (0/−1) isn't settled, and came out 4.75 eV above the valence-band top and 0.93 eV below the conduction-band bottom.", "Counting from the valence-band top, the study from r²SCAN's energies, in the same gap, has (+1/0) at 3.70 eV; (0/−1) at 4.94 eV. Not all of that study's levels are settled.", "At a charge of +1, it has 1 V at 2.20 Å and 2 Ba at 2.98 to 3.06 Å, where O had 1 V at 1.71 Å and 2 Ba at 2.72 to 2.81 Å, and lies 0.3 Å off the site. At a charge of 0, with one unpaired electron and 90% of the atoms' spin on one V, it has 1 V at 2.26 Å and 3 Ba at 2.95 to 3.24 Å, where O had 1 V at 1.71 Å and 3 Ba at 2.72 to 3.08 Å, and lies 0.3 Å off the site. At a charge of −1, with two unpaired electrons and 96% of the atoms' spin on one V, it has 1 V at 2.32 Å and 3 Ba at 2.89 to 3.28 Å, where O had 1 V at 1.71 Å and 3 Ba at 2.72 to 3.08 Å, and lies 0.3 Å off the site.", "At a charge of −1, HSE06 leaves a force of 0.7 eV/Å, net of any in the perfect cell, on an atom, so that state might gain up to some tenths of an eV by relaxing."], "on_the_method": {"known_error": "Twenty donors' levels were 0.13 eV from measured ones on average, but the eight deeper than 0.1 eV were 0.3 off and the worst 1.2."}}, "run_times": {"this_property": ["Our DFT code, r²SCAN single point (42 atoms, 3×3×3 k-mesh): 34 s on 4 vCPUs (Intel Xeon).", "Our DFT code, HSE06 single point with band energies (42 atoms, 12 k-points, bands at 2 k-points): 5.6 min on 16 vCPUs (Intel Xeon).", "Our DFT code, r²SCAN single point with band energies (42 atoms, 36 k-points, bands at 4 k-points): 8 s on 16 vCPUs (AMD EPYC).", "Our DFT code, r²SCAN DFPT Γ-point phonons, permittivity and Born charges with their ground state (42 atoms, 3×3×3 k-mesh, further k-points of its own for the field's response): 3.0 min on 16 vCPUs (AMD EPYC).", "pydefect, finite-size charge corrections, 15 runs: 2 to 3 s each on 4 vCPUs, summing to 35 s.", "Its runs, timed or not, include those on the perfect crystal, and the semilocal search for the defect's structures."]}}